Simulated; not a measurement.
{"formula": "Ba2Pd5P4", "space_group": "Fmmm", "property": "Bader charges", "method": {"name": "r²SCAN, with Bader's analysis of the density", "program": "our DFT code", "known_error": "In our tests on over 100 crystals, our DFT code's and VASP's mean charges of an element differed by 0.01 e in the median, and by about 0.3 e at most, in perchlorates, where our DFT code's match a calculation with all the electrons."}, "notes": ["Sites are numbered by element in the order of the structure's list, and are given only where an element's atoms differ by 0.05 e or more.", "A Bader charge is not an oxidation state: in a salt it's usually smaller, and in an alloy it also counts how the atoms share the space.", "Our own script averages the atoms' charges, and gives any maximum of the density on a bond between two like atoms of a non-metal or metalloid to those atoms.", "Electrons between the atoms, as in an electride, count as an atom's unless the density has a maximum there."], "values": {"mean_charges_e": {"Ba": 1.33, "Pd": -0.19, "P": -0.42}, "charges_of_unlike_sites_e": {"Pd1": -0.26, "Pd2": -0.15, "Pd3": -0.2}, "mean_basin_volumes_Å3": {"Ba": 26.2, "Pd": 18.9, "P": 18.3}}, "structure": {"cell": {"a": 6.027, "b": 11.451, "c": 12.744}, "sites": [["Ba", "8i", 0, 0, 0.3512], ["Pd", "4a", 0, 0, 0], ["Pd", "8e", 0.25, 0.25, 0], ["Pd", "8f", 0.25, 0.25, 0.25], ["P", "16m", 0, 0.1576, 0.1255]], "relaxed_in": "r²SCAN", "starting_structure": "a calculated one from the Alexandria database"}, "ground_state": {"method": "r²SCAN", "program": "our DFT code", "energy_above_hull_meV_per_atom": 63, "magnetic_order": "none"}, "run_times": {"this_property": ["Our DFT code, r²SCAN single point with Bader charges (11 atoms, 8×8×8 k-mesh): 11 s on 16 vCPUs (AMD EPYC)."]}}